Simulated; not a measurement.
{"material": "amorphous SiO₂/largely crystalline HfO₂ with an oxide layer of 50% Al and 50% Sc", "family": "dipole layers between amorphous silica and largely crystalline hafnia", "design": {"dopant": "Sc", "codopant": "Al", "share": 50}, "added_cations_1e14_per_cm2": {"Al": 3.63, "Sc": 3.63}, "method": "Learned potentials made this structure. NEP89 quenched the two films, and PET-MAD relaxed them, and then, with every mass set to 25 u, melted the middle of the stack at 5000 K, held it at 3200 K for 4.5 ps, cooled it to 1400 K in 9 ps and then to 100 K, and relaxed it. r²SCAN at 500 eV (PAW, Γ point, dipole correction) then relaxed it for up to 12 steps, towards 0.12 eV/Å. Atoms tagged 0 stayed where the potentials put them, and those tagged 2 moved as one body. The undoped stacks' and crystalline oxides' values were calculated beforehand in the DFT code, with the same PAW files. A threshold shift is the vacuum step of a blank, which is the same stack with a layer of HfO₂, less this stack's.", "check_against_measurements": "This method missed its check: for six elements, differences between mean shifts were 0.32 V off, where 0.25 was allowed and predicting no change gives 0.44. That supports a large change's direction, and not its size. The other quantities are unchecked. Measured with Al alone, in other stacks: +40 mV for each 10¹⁴/cm² (Suarez-Segovia et al., IEEE Electron Device Letters), and +0.12 V for 0.56 nm of its oxide (Zheng et al., IEEE Transactions on Electron Devices, 2022). Measured with Sc alone, in other stacks: −0.05 V for a whole film of its oxide, with fixed charge taken out (Adachi et al., ECS Transactions 11(4), 157, 2007).", "limits": "There is no silicon channel, gate metal or fixed charge, and the layer was put at the interface by hand. The potentials have no explicit long-range electrostatics. PET-MAD's energies favour large dipoles more than r²SCAN's do, so it probably exaggerates differences between layers. The slab's free faces can set its gap. The melt's height is fixed by an assumed volume for each oxide, which the added thickness mostly repeats.", "note": "This is one small glass. Its step scatters from glass to glass by 0.6 to 1.2 V, depending on the layer, so only the mean of many is a prediction. A state's shares are as the DFT code divides it among the atoms, and another division would give other shares.", "zero_of_the_shifts": "The blank only adds HfO₂ to HfO₂, which should shift nothing, yet its vacuum step lies 0.26 ± 0.05 V from that of the stack with no layer, for an unknown cause. So the zero of these shifts is unsure by about that much, and those from the blank were mostly more negative than the measured ones. This layer's mean shift is negative from the blank and positive from the stack with no layer, so the calculation doesn't show which way it moves a threshold.", "threshold_shift_of_all_cells_V": {"mean": -0.108, "standard_error": 0.071, "cells": 127, "mean_from_the_stack_with_no_layer": 0.156}, "r2SCAN": {"vacuum_step_hafnia_less_silica_eV": -0.693, "slab_gap_eV": 4.379, "highest_filled_state_shares": {"O": 0.96, "Si": 0.0, "Hf": 0.04, "Sc": 0.0, "Al": 0.0}, "lowest_empty_state_shares": {"O": 0.37, "Si": 0.0, "Hf": 0.44, "Sc": 0.18, "Al": 0.0}, "threshold_shift_V": -0.409, "largest_force_left_eV_per_angstrom": 0.09, "dopants": {"Al": {"effective_coordination_number": 4.16, "oxygen_bond_angstrom": 1.778, "share_of_its_oxygens_on_Si": 0.31, "share_of_its_oxygens_on_Hf": 0.62}, "Sc": {"effective_coordination_number": 4.17, "oxygen_bond_angstrom": 2.041, "share_of_its_oxygens_on_Si": 0.07, "share_of_its_oxygens_on_Hf": 0.8}}, "Si_O_Si_bridges": 44, "oxygens_on_one_Si": 8, "O_O_bonds": 0}, "structure_from_the_learned_potentials": {"cell_angstrom": [10.5, 10.5, 28.0], "elements": "O Si O Si O O Si Si O Si O Si O O O O Si O O O O Si Si O O O Si O O O O O Si O O O O Si O O O O Si O O Si Si Si O O O Si O O Si O O O O O O Si Si O O O O O Si Si Si Si O O O O O Hf O Hf O Hf O O O O Hf O O O Hf O O O Hf Hf O O O O O Hf O O O Hf O O O O O Hf Hf Hf Hf Hf Hf O O Hf O O O O Hf Hf O Hf O O Hf O Hf O O O O Hf Hf Hf O O O O O O O O O Sc O O Al Sc O Al O Al O O Sc O Sc Al", "tags": "11000111100000111010100001100110101010001001010000001100100111111111110012121112111122121221121111122122122212211212212221221212222211112212121111111111111111111111", "positions_angstrom": [[5.412, 6.155, 17.196], [6.977, 2.155, 10.954], [5.775, 4.204, 5.261], [0.482, 7.724, 5.904], [7.397, 4.171, 7.271], [2.235, 3.665, 9.644], [5.877, 10.145, 10.756], [0.002, 4.896, 13.036], [7.129, 3.495, 11.924], [7.151, 4.893, 5.824], [1.87, 5.605, 8.14], [2.647, 4.184, 8.15], [4.549, 8.046, 6.162], [10.038, 4.964, 7.136], [6.957, 2.584, 9.385], [5.085, 6.843, 10.604], [6.328, 6.565, 9.589], [0.224, 9.252, 5.36], [7.472, 7.722, 9.507], [6.677, 8.81, 7.275], [5.724, 1.21, 11.263], [1.114, 0.074, 5.813], [10.056, 5.0, 5.505], [2.691, 8.866, 8.065], [0.391, 0.531, 7.181], [6.482, 9.128, 16.687], [3.34, 2.771, 13.818], [0.072, 7.45, 7.48], [1.223, 1.496, 5.031], [0.143, 5.671, 9.763], [0.526, 1.532, 11.692], [8.544, 4.627, 5.0], [3.044, 9.494, 9.555], [0.797, 4.043, 5.024], [3.025, 2.033, 12.351], [3.434, 2.932, 5.316], [7.037, 10.249, 9.602], [5.918, 7.465, 6.793], [4.088, 4.281, 7.415], [10.306, 6.548, 5.022], [1.008, 5.938, 13.746], [8.363, 1.619, 7.366], [0.286, 5.98, 8.16], [9.292, 3.476, 10.536], [2.669, 10.062, 5.866], [8.226, 4.554, 11.211], [9.507, 0.617, 7.988], [7.537, 9.067, 8.621], [5.611, 6.534, 8.086], [2.092, 7.518, 5.852], [8.942, 9.605, 8.093], [4.738, 3.371, 6.218], [8.352, 1.37, 11.544], [9.921, 1.193, 9.416], [7.131, 2.637, 7.756], [1.788, 3.089, 7.278], [7.275, 5.36, 10.168], [5.706, 2.26, 6.989], [6.842, 6.506, 5.856], [9.071, 5.4, 12.318], [4.627, 9.711, 9.811], [9.738, 1.913, 10.813], [3.552, 7.059, 11.102], [3.402, 7.267, 12.706], [2.668, 8.24, 10.483], [0.888, 4.246, 11.835], [6.278, 9.235, 11.997], [2.33, 0.343, 10.147], [2.053, 0.908, 11.693], [1.447, 4.848, 10.471], [1.808, 2.898, 5.64], [3.081, 8.616, 6.5], [1.641, 5.299, 19.308], [1.757, 9.03, 22.996], [6.991, 0.6, 14.427], [5.258, 9.028, 22.992], [5.298, 0.232, 19.408], [0.08, 6.682, 18.797], [1.798, 7.817, 19.043], [3.508, 2.631, 22.558], [0.112, 5.332, 17.256], [1.703, 9.164, 17.565], [6.687, 7.555, 14.746], [4.942, 2.814, 18.848], [3.51, 4.1, 21.167], [7.01, 4.099, 21.176], [5.364, 0.702, 15.764], [1.766, 6.587, 22.94], [8.83, 5.517, 19.349], [0.007, 4.103, 21.179], [7.007, 2.626, 22.562], [3.738, 0.691, 17.015], [3.591, 8.408, 17.308], [8.757, 6.586, 22.947], [7.002, 6.363, 18.751], [3.546, 1.353, 18.837], [3.334, 7.04, 15.058], [0.155, 2.868, 16.802], [1.751, 2.473, 18.834], [1.761, 3.779, 22.988], [7.012, 1.374, 20.976], [5.08, 7.654, 15.97], [3.516, 6.628, 20.982], [0.0, 1.377, 20.981], [0.002, 8.017, 17.243], [5.26, 5.218, 21.464], [0.005, 9.349, 21.182], [7.011, 6.627, 20.985], [8.199, 8.048, 18.492], [3.506, 9.348, 21.175], [8.756, 3.778, 22.996], [8.809, 4.186, 17.163], [10.429, 1.368, 18.662], [3.509, 7.88, 22.568], [1.683, 4.106, 17.702], [0.007, 7.882, 22.575], [8.758, 5.218, 21.472], [3.504, 4.313, 17.133], [5.259, 1.334, 22.928], [7.008, 7.879, 22.572], [3.507, 1.374, 20.976], [8.57, 0.244, 19.298], [7.01, 9.346, 21.178], [5.259, 6.584, 22.941], [2.876, 8.902, 14.034], [0.006, 2.63, 22.566], [1.472, 9.393, 15.336], [5.259, 10.462, 21.459], [0.01, 6.629, 20.99], [8.756, 9.03, 23.0], [1.756, 10.466, 21.465], [5.255, 3.776, 22.988], [6.858, 9.602, 18.589], [4.595, 9.533, 14.748], [8.06, 6.046, 16.857], [1.77, 0.025, 19.193], [1.756, 1.338, 22.932], [8.756, 10.466, 21.466], [6.943, 2.19, 18.978], [1.761, 5.219, 21.466], [2.717, 5.741, 10.843], [8.754, 1.336, 22.939], [4.626, 2.088, 14.566], [6.684, 1.069, 17.392], [5.68, 8.024, 19.131], [10.033, 3.68, 13.999], [9.043, 9.063, 14.846], [0.09, 0.135, 17.11], [3.53, 4.362, 13.6], [8.2, 2.152, 14.108], [2.074, 2.535, 14.8], [8.924, 2.759, 18.715], [0.405, 2.55, 15.064], [7.181, 9.176, 13.79], [2.18, 10.106, 12.653], [5.049, 4.431, 17.952], [8.021, 3.193, 15.666], [10.327, 10.129, 15.383], [5.129, 5.463, 19.432], [9.953, 1.153, 14.595], [8.467, 7.888, 16.388], [6.866, 4.1, 18.071], [3.855, 7.187, 18.977], [2.794, 5.892, 13.812]]}, "structure_after_r2SCAN": {"cell_angstrom": [10.5, 10.5, 28.0], "elements": "O Si O Si O O Si Si O Si O Si O O O O Si O O O O Si Si O O O Si O O O O O Si O O O O Si O O O O Si O O Si Si Si O O O Si O O Si O O O O O O Si Si O O O O O Si Si Si Si O O O O O Hf O Hf O Hf O O O O Hf O O O Hf O O O Hf Hf O O O O O Hf O O O Hf O O O O O Hf Hf Hf Hf Hf Hf O O Hf O O O O Hf Hf O Hf O O Hf O Hf O O O O Hf Hf Hf O O O O O O O O O Sc O O Al Sc O Al O Al O O Sc O Sc Al", "tags": "11000111100000111010100001100110101010001001010000001100100111111111110012121112111122121221121111122122122212211212212221221212222211112212121111111111111111111111", "positions_angstrom": [[4.825, 6.081, 17.137], [6.844, 2.15, 10.912], [5.775, 4.204, 5.261], [0.482, 7.724, 5.904], [7.397, 4.171, 7.271], [2.217, 3.671, 9.645], [5.765, 10.157, 10.683], [-0.225, 4.878, 12.963], [6.962, 3.478, 11.9], [7.151, 4.893, 5.824], [1.87, 5.605, 8.14], [2.647, 4.184, 8.15], [4.549, 8.046, 6.162], [10.038, 4.964, 7.136], [6.878, 2.585, 9.356], [4.996, 6.849, 10.608], [6.254, 6.592, 9.604], [0.224, 9.252, 5.36], [7.431, 7.722, 9.514], [6.677, 8.81, 7.275], [5.588, 1.214, 11.197], [1.114, 0.074, 5.813], [10.056, 5.0, 5.505], [2.691, 8.866, 8.065], [0.391, 0.531, 7.181], [5.88, 9.166, 16.677], [2.961, 2.735, 13.84], [0.072, 7.45, 7.48], [1.223, 1.496, 5.031], [0.104, 5.648, 9.742], [0.348, 1.519, 11.711], [8.544, 4.627, 5.0], [2.969, 9.505, 9.552], [0.797, 4.043, 5.024], [2.828, 1.943, 12.375], [3.434, 2.932, 5.316], [6.985, 10.24, 9.587], [5.918, 7.465, 6.793], [4.088, 4.281, 7.415], [10.306, 6.548, 5.022], [0.733, 5.973, 13.65], [8.363, 1.619, 7.366], [0.286, 5.98, 8.16], [9.134, 3.459, 10.533], [2.669, 10.062, 5.866], [8.062, 4.535, 11.183], [9.507, 0.617, 7.988], [7.537, 9.067, 8.621], [5.611, 6.534, 8.086], [2.092, 7.518, 5.852], [8.942, 9.605, 8.093], [4.738, 3.371, 6.218], [8.188, 1.348, 11.511], [9.861, 1.199, 9.423], [7.131, 2.637, 7.756], [1.788, 3.089, 7.278], [7.131, 5.331, 10.132], [5.706, 2.26, 6.989], [6.842, 6.506, 5.856], [8.898, 5.449, 12.217], [4.548, 9.776, 9.692], [9.585, 1.901, 10.818], [3.469, 7.058, 11.146], [3.246, 7.247, 12.741], [2.635, 8.254, 10.492], [0.739, 4.219, 11.811], [6.051, 9.216, 11.922], [2.207, 0.322, 10.154], [1.845, 0.85, 11.694], [1.385, 4.822, 10.483], [1.808, 2.898, 5.64], [3.081, 8.616, 6.5], [0.968, 5.242, 19.293], [1.091, 8.972, 22.959], [6.485, 0.571, 14.418], [4.591, 8.97, 22.955], [4.652, 0.178, 19.368], [-0.594, 6.628, 18.767], [1.138, 7.747, 19.011], [2.842, 2.572, 22.521], [-0.527, 5.28, 17.238], [1.066, 9.089, 17.537], [6.156, 7.534, 14.791], [4.288, 2.773, 18.785], [2.844, 4.042, 21.13], [6.343, 4.041, 21.139], [4.858, 0.648, 15.797], [1.1, 6.529, 22.903], [8.177, 5.444, 19.324], [-0.659, 4.045, 21.142], [6.341, 2.568, 22.525], [3.177, 0.648, 16.978], [2.959, 8.356, 17.304], [8.091, 6.528, 22.91], [6.366, 6.298, 18.715], [2.912, 1.284, 18.794], [2.841, 7.009, 15.067], [-0.407, 2.833, 16.702], [1.116, 2.413, 18.795], [1.095, 3.721, 22.951], [6.345, 1.316, 20.939], [4.538, 7.646, 16.007], [2.85, 6.57, 20.944], [-0.666, 1.319, 20.944], [-0.633, 7.948, 17.193], [4.594, 5.159, 21.427], [-0.661, 9.29, 21.145], [6.344, 6.568, 20.948], [7.573, 7.987, 18.469], [2.84, 9.29, 21.138], [8.089, 3.719, 22.959], [8.201, 4.132, 17.094], [9.794, 1.301, 18.637], [2.843, 7.821, 22.531], [1.044, 4.06, 17.692], [-0.659, 7.824, 22.538], [8.091, 5.16, 21.434], [2.842, 4.331, 17.098], [4.592, 1.276, 22.891], [6.341, 7.82, 22.535], [2.84, 1.315, 20.939], [7.957, 0.171, 19.281], [6.343, 9.288, 21.14], [4.593, 6.526, 22.904], [2.366, 8.832, 14.056], [-0.66, 2.572, 22.529], [0.911, 9.359, 15.304], [4.592, 10.404, 21.422], [-0.657, 6.571, 20.953], [8.089, 8.972, 22.963], [1.09, 10.408, 21.428], [4.589, 3.718, 22.951], [6.249, 9.555, 18.602], [4.049, 9.511, 14.754], [7.46, 6.004, 16.839], [1.138, -0.042, 19.148], [1.09, 1.28, 22.895], [8.09, 10.408, 21.428], [6.298, 2.186, 18.968], [1.094, 5.161, 21.429], [2.624, 5.743, 10.874], [8.087, 1.277, 22.902], [4.214, 2.118, 14.669], [6.119, 1.056, 17.4], [5.042, 7.962, 19.049], [9.702, 3.694, 13.896], [8.497, 9.038, 14.828], [-0.533, 0.081, 17.074], [3.18, 4.317, 13.604], [7.696, 2.102, 14.027], [1.619, 2.463, 14.697], [8.303, 2.694, 18.633], [-0.053, 2.518, 14.985], [6.684, 9.148, 13.818], [1.835, 10.021, 12.607], [4.408, 4.384, 17.883], [7.508, 3.213, 15.519], [9.777, 10.112, 15.341], [4.472, 5.402, 19.38], [9.46, 1.134, 14.526], [7.885, 7.836, 16.365], [6.233, 4.045, 17.998], [3.191, 7.128, 18.96], [2.505, 5.87, 13.771]]}, "run_times": ["melt and quench of 2 cells with the learned potential PET-MAD, 64 runs (164 atoms): 2,060 to 5,225 s each on 4 vCPUs (AMD EPYC, Intel Xeon).", "r²SCAN relaxation, 128 runs (164 atoms): 98 to 963 s each on 16 vCPUs (AMD EPYC, Intel Xeon).", "HSE06 single point, 4 runs (164 atoms): 377 to 1,376 s each on 16 vCPUs (AMD EPYC, Intel Xeon)."]}